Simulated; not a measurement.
{"formula": "TaMnRuGe", "space_group": "F-43m", "property": "dielectric response", "method": {"name": "r²SCAN perturbation theory, at 0 K", "program": "dft", "known_error": "In our tests against measurements, in r²SCAN, electronic permittivities were typically 5% off (81 crystals)."}, "notes": ["The remaining notes are on the crystal's structure and ground state.", "In an intermetallic compound, boride, carbide or silicide of a transition metal, the gap in r²SCAN can be too wide as well as too narrow."], "caution": "Some of these results are doubtful; see the notes after them.", "values": {"static_permittivity": null, "electronic_permittivity": null, "ionic_permittivity": null, "refractive_index": null, "principal_refractive_indices": null, "birefringence": null, "reflectance_below_the_gap": null, "electronic_polarisability_Å3_per_formula_unit": null, "static_permittivity_tensor": null, "electronic_permittivity_tensor": null, "born_charges_e": null, "infrared_active_frequencies_cm-1": null, "permittivity_that_each_adds": null, "other_optical_frequencies_cm-1": null, "highest_polar_longitudinal_frequency_cm-1": null}, "structure": {"cell": {"a": 6.038}, "sites": [["Ta", "4a", 0, 0, 0], ["Mn", "4c", 0.25, 0.25, 0.25], ["Ru", "4d", 0.75, 0.75, 0.75], ["Ge", "4b", 0.5, 0.5, 0.5]], "relaxed_in": "r²SCAN", "starting_structure": "a calculated one from the Open Quantum Materials Database"}, "ground_state": {"method": "r²SCAN", "program": "dft", "energy_above_hull_meV_per_atom": 96, "magnetic_order": "none"}, "notes_on_the_results": {"notes": ["The k-mesh may be coarse for the vibrations. It wasn't refined further, since a small error in their forces would change the static permittivity by under 4%.", "The numbers that follow are only as calculated, and are too unsure to count as results. In r²SCAN the gap is only 0.05 eV, under our limit of 0.1 eV, below which the response to a field may not be converged.", "Electronic permittivity ε∞, with the ions held: 26.67. Well below the gap and above the vibrations, the mean gives a refractive index of 5.165. The least direct gap is only 0.56 eV in r²SCAN, whose gaps are usually too narrow, so the electronic permittivity and the figures that grow with it may be too large. In our tests r²SCAN's ε∞ was 7% above measurement in GaAs, but 29% in Cu₂O, whose band edge has d states.", "Born charges in e, as means over directions: Ta +7.57, Mn −6.05, Ru −6.12, Ge +4.61.", "Static permittivity, with the ions free and the cell held: 63.4. Of the 36.7 that the ions add to the mean permittivity, 25.8 comes from the vibration at 206 cm⁻¹ (kinetic energy 56% Ge, 27% Ru and 15% Mn) and 9.94 from that at 174 cm⁻¹ (54% Ta, 26% Ge and 12% Ru). The polar vibrations' mean frequency, weighted by what each adds and taken over inverse squares, is 197 cm⁻¹.", "Optical vibrations at Γ, without the longitudinal shift, in cm⁻¹: 174* (×3), 206* (×3), 280* (×3). Those marked * are infrared-active. The lowest optical vibration's kinetic energy is 54% Ta, 26% Ge and 12% Ru, and the highest one's 64% Mn and 36% Ru. With the field that a long polar wave brings, the highest frequency in any direction is 317 cm⁻¹, and that vibration's kinetic energy is 67% Mn, 18% Ge and 11% Ta.", "Spin–orbit coupling closes the gap in r²SCAN, so these values, which leave it out, may be far off."]}, "run_times": {"this_property": ["r²SCAN DFPT Γ-point phonons, permittivity and Born charges with their ground state (4 atoms, 9×9×9 k-mesh, 12×12×12 k-mesh for the density and further k-points of its own for the field's response): 39 s on 4 vCPUs (AMD EPYC)."]}}